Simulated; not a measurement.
{"formula": "Ba2YInSe5", "space_group": "Cmc2_1", "property": "relaxed structure and ground state", "method": {"name": "LAK", "program": "VASP 6.6.1", "in_general": "The crystal is relaxed with density functional theory in VASP, a plane-wave PAW code, using LAK, a meta-GGA functional, with spin. DFT starts from a learned potential's guess (PET-MAD or PET-OMat) where that lies near the starting structure, and from the starting structure too where the guess goes far. A few collinear magnetic orders are tried wherever a moment survives, and the relaxation keeps the starting symmetry unless such an order lowers it. All this is at 0 K, for perfectly ordered crystals, without zero-point energy, spin–orbit coupling, a Hubbard U or long-range dispersion forces. VASP gives the energies, forces and stresses, and our own optimiser moves the atoms and the cell, with the stress corrected for the finite cutoff."}, "structure": {"cell": {"a": 4.337, "b": 19.301, "c": 13.646}, "sites": [["Ba", "4a", 0, 0.1165, 0], ["Ba", "4a", 0, 0.1327, 0.3655], ["Y", "4a", 0, 0.2111, 0.6591], ["In", "4a", 0, 0.4459, 0.2428], ["Se", "4a", 0, 0.0513, 0.6311], ["Se", "4a", 0, 0.2895, 0.0204], ["Se", "4a", 0, 0.3129, 0.3061], ["Se", "4a", 0, 0.3547, 0.679], ["Se", "4a", 0, 0.4957, 0.9104]], "relaxed_in": "LAK", "starting_structure": "a measured one from the Crystallography Open Database", "before_relaxation": {"space_group": "Cmc2_1", "cell": {"a": 4.252, "b": 18.74, "c": 13.271}, "sites": [["Ba", "4a", 0, 0.1171, 0], ["Ba", "4a", 0, 0.1325, 0.3682], ["Y", "4a", 0, 0.211, 0.6635], ["In", "4a", 0, 0.4481, 0.2447], ["Se", "4a", 0, 0.0502, 0.6319], ["Se", "4a", 0, 0.291, 0.0235], ["Se", "4a", 0, 0.313, 0.3119], ["Se", "4a", 0, 0.357, 0.6816], ["Se", "4a", 0, 0.4951, 0.9156]]}}, "values": {"volume_Å3_per_atom": 31.73, "density_g_per_cm3": 5.08, "formation_energy_eV_per_atom": -1.876, "band_gap_eV": 1.88, "least_direct_gap_eV": 1.88, "magnetic_order": "none"}, "measured": ["Measured at 153 K: a = 4.252 Å, b = 18.740 Å and c = 13.271 Å (Yin et al., Inorganic Chemistry, 2012; COD 4329518). The relaxed volume is 8.0% larger. In the measured cell, the relaxed fractional coordinates put every atom within 0.05 Å of its measured place."], "notes_on_the_results": {"notes": ["Relaxed Ba₂YInSe₅: space group Cmc2_1, 18 atoms in the primitive cell, 31.73 Å³ per atom, 5.08 g/cm³", "Neighbours: Ba1 and Ba2 have 8 Se at 3.31 to 3.95 Å. Y has 6 Se at 2.78 to 3.11 Å [YSe₆ octahedron, uneven bonds, angles 84 to 98°]. In has 4 Se (1 at 2.55, 2 at 2.65 and 1 at 2.71 Å) [InSe₄, with angles of 98, 102, 110 and 120°]. Se1 has 2 In at 2.65 Å (110° apart), 1 Y at 3.11 Å and 2 Ba at 3.70 and 3.95 Å. Se2 has 2 Y at 2.88 Å (98° apart) and 3 Ba (1 at 3.35 and 2 at 3.38 Å). Se3 has 1 In at 2.71 Å, 2 Y at 2.99 Å and 3 Ba (1 at 3.57 and 2 at 3.68 Å). Se4 has 1 Y at 2.78 Å and 4 Ba (2 at 3.31 and 2 at 3.35 Å). Se5 has 1 In at 2.55 Å and 4 Ba (2 at 3.35 and 2 at 3.41 Å). The shortest Y–In distance is 3.90 Å.", "Formation energy: −1.876 eV per atom, from bcc Ba (space group Im-3m), hcp Y (space group P6_3/mmc, ferromagnetic in LAK, unlike the real metal), tetragonal In (space group I4/mmm) and trigonal Se (space group P3_121).", "Magnetism: no moments survive from a start with parallel spins.", "Band gap (LAK): 1.88 eV, direct, at Γ."]}, "run_times": {"this_calculation": ["VASP, LAK single point (18 atoms, 10 k-points, spin-polarised, light settings): 11 min on 4 vCPUs (AMD EPYC).", "VASP, LAK single point (18 atoms, 40 k-points): 6.2 min on 16 vCPUs (AMD EPYC).", "The learned potential PET-OMat, finite-difference Hessian to precondition DFT's relaxation (18 atoms): 9 s on 4 vCPUs (AMD EPYC).", "VASP, LAK relaxation (18 atoms, 10 k-points, 4 steps): 9.9 min on 16 vCPUs (AMD EPYC).", "VASP, LAK single point with band energies (18 atoms, 20 k-points, bands at 59 k-points): 17 min on 16 vCPUs (AMD EPYC).", "Together these used 9.6 vCPU-hours."]}}